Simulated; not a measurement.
{"formula": "Ti4TaGe3", "space_group": "I4/mcm", "property": "electric field gradients and quadrupole couplings", "method": {"name": "r²SCAN", "program": "dft", "known_error": "In our tests on 74 crystals, 83 quadrupole couplings of various elements lay typically 10% from the measured ones, and within 25% four times in five, though small ones can be far off."}, "notes": ["The gradients are for atoms at rest. Vzz is the tensor's principal value of largest size. A coupling is the size of eQVzz/h, for the isotope's tabulated quadrupole moment Q (Stone, IAEA, INDC(NDS)-0833, 2021). A site's number counts its element's sites in the structure's order.", "Spin–orbit coupling is left out, which can move the gradients at and beside Ta. In our tests it moved some heavy elements' by next to nothing, and Bi's in Bi₂Se₃ by over half."], "caution": "Some of these results are doubtful; see the notes after them.", "structure": {"cell": {"a": 9.994, "c": 5.168}, "sites": [["Ti", "16k", 0.0766, 0.2215, 0], ["Ta", "4b", 0, 0.5, 0.25], ["Ge", "4a", 0, 0, 0.25], ["Ge", "8h", 0.1653, 0.6653, 0]], "relaxed_in": "r²SCAN", "starting_structure": "a calculated one from the Alexandria database"}, "values": {"sites": {"Ti": {"Vzz_1e21_V_per_m2": 1.43, "asymmetry": 0.88, "Vzz_axis": "along c", "isotope": "49Ti", "quadrupole_coupling_size_MHz": 8.53, "highest_NQR_line_MHz": 1.67}, "Ta": {"Vzz_1e21_V_per_m2": -3.67, "asymmetry": 0.0, "isotope": "181Ta", "quadrupole_coupling_size_MHz": 281, "highest_NQR_line_MHz": 60.2}, "Ge1": {"Vzz_1e21_V_per_m2": 10.6, "asymmetry": 0.0, "isotope": "73Ge", "quadrupole_coupling_size_MHz": 50.2, "highest_NQR_line_MHz": 8.36}, "Ge2": {"Vzz_1e21_V_per_m2": 8.3, "asymmetry": 0.76, "isotope": "73Ge", "quadrupole_coupling_size_MHz": 39.4, "highest_NQR_line_MHz": 6.24}}}, "ground_state": {"method": "r²SCAN", "program": "dft", "energy_above_hull_meV_per_atom": 23, "magnetic_order": "none"}, "notes_on_the_results": {"notes": ["At Ta, Ge1 and Ge2, a coarser mesh of k-points may change the gradient by up to a quarter, or by 0.04 × 10²¹ V/m² where it is small.", "Where the asymmetry is near 1, Vzz's sign and axis say little."]}, "run_times": {"this_property": ["r²SCAN single point with electric field gradients (16 atoms, 768 k-points): 17 s on 16 vCPUs (AMD EPYC).", "r²SCAN single point with electric field gradients (16 atoms, 360 k-points): 28 s on 4 vCPUs (AMD EPYC).", "Together these used 6.4 vCPU-minutes."]}}